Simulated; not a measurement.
{"formula": "Li2PbNpBr8", "space_group": "P-1", "property": "effective masses", "method": {"name": "r²SCAN+rVV10 without spin–orbit coupling or phonons, as the bare bands' conductivity masses, averaged over each edge's carriers at 300 K", "program": "The DFT code and BoltzTraP2 26.3.1", "known_error": "We have no test on magnets or on bands as narrow as its electrons', whose masses depend strongly on the functional, and whose real carriers often hop as small polarons."}, "notes": ["A carrier's mass is the harmonic mean over directions.", "The distance to the next band is the least at one k-point, among the states within 0.1 eV of the edge.", "A density-of-states mass is that of one band with both spins which would hold as many carriers.", "The moments are held in their order, which a real crystal may have lost at 300 K. Another order, even of nearly the same energy, can halve or double a heavy mass.", "Values are capped at 50 mₑ. A heavier mass is only rough, and the interpolation's noise can make it far too light.", "In reality an actinide's 5f bands are much changed by spin–orbit coupling and by correlation, which are left out, so the figures for any edge that is made of them are only a rough guide.", "Coordinates of k are in the reciprocal axes of the conventional cell.", "The remaining notes are on the crystal's structure and ground state.", "A partly filled 5f shell has several states in r²SCAN, and a calculation can end in one that is up to 0.1 eV per atom above the lowest, with another gap and another ranking of the magnetic orders.", "The ground state's moments on neptunium are the spins alone, without the orbital moments that spin–orbit coupling brings. The real moments on neptunium, and their order, may be quite different, or they may vanish.", "r²SCAN puts the filled 5f levels of neptunium too high and the empty ones too low, so the real gap may be much wider than r²SCAN's, as it was by 1.5 to 2 eV in our tests of three dioxides.", "r²SCAN+rVV10 can choose the wrong magnetic order, or give one to a crystal that really has none."], "caution": "Some of these results are doubtful; see the notes after them.", "structure": {"cell": {"a": 6.766, "b": 6.878, "c": 8.703, "alpha": 71.86, "beta": 89.97, "gamma": 78.56}, "sites": [["Li", "2i", 0.4611, 0.3475, 0.176], ["Pb", "1a", 0, 0, 0], ["Np", "1b", 0, 0, 0.5], ["Br", "2i", 0.0957, 0.269, 0.2035], ["Br", "2i", 0.126, 0.2351, 0.6709], ["Br", "2i", 0.3775, 0.7531, 0.5399], ["Br", "2i", 0.4151, 0.7369, 0.0695]], "relaxed_in": "r²SCAN+rVV10", "starting_structure": "a calculated one from the Alexandria database"}, "values": {"electron_mass_mₑ": 19, "electron_masses_by_direction_mₑ": {"at 15° from [1−10]": 10, "at 18° from [11−1]": 20, "at 8° from [111]": "over 50"}, "electron_density_of_states_mass_mₑ": 11, "effective_density_of_conduction_states_at_300_K_per_cm3": 8.9e+20, "conduction_bottom_at": "zone-boundary point k = (0, 0.5, 0)", "distance_to_the_next_conduction_band_of_its_spin_eV": 0.0, "distance_to_the_conduction_bottom_of_the_other_spin_eV": 0.6, "hole_mass_mₑ": 1.6, "hole_masses_by_direction_mₑ": {"at 4° from c": 0.72, "at 12° from [1−10]": 2.5, "at 8° from [110]": 12}, "hole_density_of_states_mass_mₑ": 1.5, "effective_density_of_valence_states_at_300_K_per_cm3": 4.6e+19, "valence_top_at": "zone-boundary point k = (0.5, 0, −0.5)", "distance_to_the_next_valence_band_of_its_spin_eV": 0.19, "distance_to_the_valence_top_of_the_other_spin_eV": 0.2}, "ground_state": {"method": "r²SCAN+rVV10", "program": "dft", "energy_above_hull_meV_per_atom": 45, "magnetic_order": "ferromagnetic", "kind_of_order_is_decided_in_this_method": false}, "notes_on_the_results": {"notes": ["Electrons, whose edge lies at the zone-boundary point k = (0, 0.5, 0): 10.3 mₑ at 15° from [1−10], 20.4 at 18° from [11−1] and 76 at 8° from [111], with a harmonic mean of 18.8. Their density-of-states mass, that of one band with both spins which would hold as many carriers as all their valleys do, is 10.8 mₑ. At the edge's own wavevector, the next band of its spin lies 0.06 eV higher. Among the states within 0.1 eV of the edge, that vertical distance falls to zero. The other spin's edge lies about 0.60 eV higher.", "HSE06 puts the conduction bottom at zone-boundary point k = (0.5, 0, 0), so the electrons' masses may differ from these.", "The gap of these bands, 1.37 eV, is well under HSE06's, 2.36, so their edges may be other states than the real ones, or have other shapes.", "The interpolation failed our checks on a uniform k-mesh of 144 points, so these masses are from one of 432, with any finer points near the band edges.", "The remaining notes are on the crystal's structure and ground state.", "The magnetic order is undecided, since the lowest states are too close to rank with confidence.", "The gap depends on the order: in r²SCAN+rVV10 and on the same k-points, another state, with opposed spins and no net moment, has a gap that is 0.05 eV wider."]}, "run_times": {"this_property": ["r²SCAN+rVV10 single point with band energies, 12 runs (12 atoms, 144 k-points, spin-polarised): from 74 s (bands at 272 k-points) to 5.1 min (bands at 394 k-points) on 16 vCPUs, summing to 36 min.", "BoltzTraP2, band interpolation and Boltzmann transport (12 atoms, 9 bands, 601 irreducible k-points): 7 s on 4 vCPUs (AMD EPYC).", "BoltzTraP2, band interpolation and Boltzmann transport (12 atoms, 9 bands, 1,728 irreducible k-points): 25 s on 32 vCPUs (AMD EPYC).", "Together these used 9.7 vCPU-hours."]}}